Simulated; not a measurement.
{"formula": "Y3Pd12Ga", "space_group": "P4/mmm", "property": "electric field gradients and quadrupole couplings", "method": {"name": "r²SCAN", "program": "our DFT code", "known_error": "In our tests on 74 crystals, 83 quadrupole couplings of various elements lay typically 10% from the measured ones, and within 25% four times in five, though small ones can be far off."}, "notes": ["The gradients are for atoms at rest. Vzz is the tensor's principal value of largest size. A coupling is the size of eQVzz/h, for the isotope's tabulated quadrupole moment Q (Stone, IAEA, INDC(NDS)-0833, 2021). A site's number counts its element's sites in the structure's order."], "caution": "Some of these results are doubtful; see the notes after them.", "values": {"sites": {"Y1": {"Vzz_1e21_V_per_m2": 0.06, "asymmetry": 0.0}, "Y2": {"Vzz_1e21_V_per_m2": -0.03}, "Pd1": {"Vzz_1e21_V_per_m2": -10.1, "asymmetry": 0.0, "isotope": "105Pd", "quadrupole_coupling_size_MHz": 162, "highest_NQR_line_MHz": 48.5}, "Pd2": {"Vzz_1e21_V_per_m2": -3.21, "asymmetry": 0.0, "isotope": "105Pd", "quadrupole_coupling_size_MHz": 51.2, "highest_NQR_line_MHz": 15.4}, "Pd3": {"Vzz_1e21_V_per_m2": -11.4, "asymmetry": 0.0, "isotope": "105Pd", "quadrupole_coupling_size_MHz": 183, "highest_NQR_line_MHz": 54.8}, "Pd4": {"Vzz_1e21_V_per_m2": -10.3, "asymmetry": 0.15, "isotope": "105Pd", "quadrupole_coupling_size_MHz": 164, "highest_NQR_line_MHz": 48.9}, "Pd5": {"Vzz_1e21_V_per_m2": -7.36, "asymmetry": 0.12, "isotope": "105Pd", "quadrupole_coupling_size_MHz": 117, "highest_NQR_line_MHz": 35.1}, "Ga": {"Vzz_1e21_V_per_m2": -1.6, "asymmetry": 0.0, "Vzz_axis": "along c", "isotope": "69Ga", "quadrupole_coupling_size_MHz": 6.6, "highest_NQR_line_MHz": 3.3}}}, "structure": {"cell": {"a": 4.076, "c": 15.944}, "sites": [["Y", "1a", 0, 0, 0], ["Y", "2g", 0, 0, 0.2583], ["Pd", "1c", 0.5, 0.5, 0], ["Pd", "1d", 0.5, 0.5, 0.5], ["Pd", "2h", 0.5, 0.5, 0.2581], ["Pd", "4i", 0, 0.5, 0.1289], ["Pd", "4i", 0, 0.5, 0.3882], ["Ga", "1b", 0, 0, 0.5]], "relaxed_in": "r²SCAN", "starting_structure": "a calculated one from the Alexandria database"}, "ground_state": {"method": "r²SCAN", "program": "our DFT code", "energy_above_hull_meV_per_atom": 17, "magnetic_order": "none"}, "notes_on_the_results": {"notes": ["By Löwdin's projections, Ga's p orbital along the axis of Vzz holds 0.71 electrons, and the two across it 0.65 each on average. These counts move charge from anions to cations, so they compare only between sites with like neighbours, and to about 0.03 electron. In our tests an imbalance of under 0.2 electron followed the gradient poorly.", "The gradient at Pd1, Pd2, Pd3, Pd4 and Pd5 is what is left of large parts that cancel. In our repeats of gradients over 0.3 × 10²¹ V/m² that passed our other checks, our DFT code's and VASP's sizes differed by over a quarter at 3 of 36 sites of Pd and 12 of 55 of Pt.", "At Y1, Y2, Pd1, Pd2, Pd3, Pd4 and Pd5, a coarser mesh of k-points may change the gradient by up to a quarter, or by 0.04 × 10²¹ V/m² where it is small.", "At Y2 the asymmetry comes out as 0.00. Only Vzz is given as a value, and it shows only that the gradient is near zero, since in a metal so small a one may be mostly the k-mesh's noise."]}, "run_times": {"this_property": ["Our DFT code, r²SCAN single point with electric field gradients (16 atoms, 726 k-points): 23 s on 16 vCPUs (AMD EPYC).", "Our DFT code, r²SCAN single point with electric field gradients (16 atoms, 324 k-points): 33 s on 4 vCPUs (AMD EPYC).", "Our DFT code, r²SCAN single point (16 atoms, 768 k-points): 23 s on 16 vCPUs (AMD EPYC).", "Together these used 14 vCPU-minutes."]}}